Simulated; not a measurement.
{"formula": "Pt8Ge2B", "space_group": "C2/m", "property": "Bader charges", "method": {"name": "r²SCAN, with Bader's analysis of the density", "program": "our DFT code", "known_error": "In our tests on over 100 crystals, our DFT code's and VASP's mean charges of an element differed by 0.01 e in the median, and by about 0.3 e at most, in perchlorates, where our DFT code's match a calculation with all the electrons."}, "notes": ["Sites are numbered by element in the order of the structure's list, and are given only where an element's atoms differ by 0.05 e or more.", "A Bader charge is not an oxidation state: in a salt it's usually smaller, and in an alloy it also counts how the atoms share the space.", "Our own script averages the atoms' charges, and gives any maximum of the density on a bond between two like atoms of a non-metal or metalloid to those atoms.", "Electrons between the atoms, as in an electride, count as an atom's unless the density has a maximum there.", "The values leave out spin–orbit coupling."], "values": {"mean_charges_e": {"Pt": -0.28, "Ge": 0.86, "B": 0.52}, "charges_of_unlike_sites_e": {"Pt1": -0.33, "Pt2": -0.33, "Pt3": -0.31, "Pt4": -0.14}, "mean_basin_volumes_Å3": {"Pt": 17.4, "Ge": 11.0, "B": 5.9}}, "structure": {"cell": {"a": 17.225, "b": 3.691, "c": 5.443, "beta": 105.13}, "sites": [["Pt", "4i", 0.1069, 0, 0.8815], ["Pt", "4i", 0.1368, 0, 0.3859], ["Pt", "4i", 0.2769, 0, 0.8261], ["Pt", "4i", 0.4864, 0, 0.7405], ["Ge", "4i", 0.3283, 0, 0.3137], ["B", "2a", 0, 0, 0]], "relaxed_in": "r²SCAN", "starting_structure": "a calculated one from the Alexandria database"}, "ground_state": {"method": "r²SCAN", "program": "our DFT code", "energy_above_hull_meV_per_atom": 92, "magnetic_order": "none"}, "run_times": {"this_property": ["Our DFT code, r²SCAN single point with Bader charges (11 atoms, 560 k-points): 13 s on 16 vCPUs (AMD EPYC)."]}}